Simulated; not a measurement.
{"formula": "Hf5Ge3", "space_group": "P6_3/mcm", "property": "electric field gradients and quadrupole couplings", "method": {"name": "r²SCAN", "program": "dft", "known_error": "In our tests on 74 crystals, 83 quadrupole couplings of various elements lay typically 10% from the measured ones, and within 25% four times in five, though small ones can be far off."}, "notes": ["The gradients are for atoms at rest. Vzz is the tensor's principal value of largest size. A coupling is the size of eQVzz/h, for the isotope's tabulated quadrupole moment Q (Stone, IAEA, INDC(NDS)-0833, 2021). A site's number counts its element's sites in the structure's order.", "Spin–orbit coupling is left out, which can move the gradients at and beside Hf. In our tests it moved some heavy elements' by next to nothing, and Bi's in Bi₂Se₃ by over half."], "caution": "Some of these results are doubtful; see the notes after them.", "values": {"sites": {"Hf1": {"Vzz_1e21_V_per_m2": 3.94, "asymmetry": 0.0, "isotope": "177Hf", "quadrupole_coupling_size_MHz": 321, "highest_NQR_line_MHz": 68.7}, "Hf2": {"Vzz_1e21_V_per_m2": -16.7, "asymmetry": 0.07, "isotope": "177Hf", "quadrupole_coupling_size_MHz": 1359, "highest_NQR_line_MHz": 291}, "Ge": {"Vzz_1e21_V_per_m2": 6.89, "asymmetry": 0.65, "Vzz_axis": "along c", "isotope": "73Ge", "quadrupole_coupling_size_MHz": 32.7, "highest_NQR_line_MHz": 5.25}}}, "structure": {"cell": {"a": 7.96, "c": 5.531}, "sites": [["Hf", "4d", "1/3", "2/3", 0], ["Hf", "6g", 0.2525, 0, 0.25], ["Ge", "6g", 0.6109, 0, 0.25]], "relaxed_in": "r²SCAN", "starting_structure": "a calculated one from the Materials Project"}, "ground_state": {"method": "r²SCAN", "program": "dft", "energy_above_hull_meV_per_atom": 8, "magnetic_order": "none"}, "notes_on_the_results": {"notes": ["By Löwdin's projections, Ge's p orbital along the axis of Vzz holds 1.00 electrons, and the two across it 1.09 each on average. These counts move charge from anions to cations, so they compare only between sites with like neighbours, and to about 0.03 electron. So small an imbalance says little about the gradient.", "At Hf1 and Hf2, a coarser mesh of k-points may change the gradient by up to a quarter, or by 0.04 × 10²¹ V/m² where it is small."]}, "run_times": {"this_property": ["r²SCAN single point with electric field gradients (16 atoms, 768 k-points): 35 s on 16 vCPUs (Intel Xeon).", "r²SCAN single point with electric field gradients (16 atoms, 441 k-points): 60 s on 4 vCPUs (AMD EPYC).", "r²SCAN single point (16 atoms, 441 k-points): 1.9 min on 4 vCPUs (Intel Xeon).", "Together these used 21 vCPU-minutes."]}}